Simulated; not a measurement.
{"formula": "Mn6FeIr", "space_group": "P4/mmm", "property": "plasma frequency and Fermi velocity", "method": {"name": "r²SCAN", "program": "The DFT code and BoltzTraP2 26.3.1", "known_error": "In our tests on 28 metals, its plasma frequencies missed the measured ones by 13% in the median and were mostly too high, most of all in the magnets Fe and FeSn, at 1.7 and 2.6 times the measured."}, "notes": ["BoltzTraP2 interpolated the bands from 778 irreducible k-points. The sums over the Fermi surface are at 300 K, without spin–orbit coupling. The plasma frequency is Drude's, unscreened. All electrons are taken to have one mean free path λ, which isn't calculated. Correlations that make electrons heavier are left out.", "These are the figures of the magnetic order that is given, and can change much with that order.", "The remaining notes are on the crystal's structure and ground state.", "r²SCAN puts the magnetic metals Cr, Fe and Co too low in energy beside many of their compounds, so one that has been made can seem unstable, most of all where that element is among its competing phases.", "A non-collinear magnetic order, of which none was calculated, may be lower.", "r²SCAN can give a metal moments that are too large, or that the real one lacks, and can choose the wrong order.", "r²SCAN's large moments on Mn made several metals' volumes over 5% too large in our tests."], "caution": "The crystal's structure or ground state is in some doubt; see the notes after the results.", "values": {"plasma_frequency_eV": 3.11, "rms_fermi_velocity_1e5_m_per_s": 3.52, "resistivity_times_mean_free_path_1e-16_ohm_m2": 19.8, "lowest_plasma_frequency_eV": 3.06, "highest_plasma_frequency_eV": 3.13, "resistivity_times_mean_free_path_along_best_axis_1e-16_ohm_m2": 19.4, "resistivity_times_mean_free_path_along_worst_axis_1e-16_ohm_m2": 20.5, "spin_polarisation_of_current_percent": -29}, "structure": {"cell": {"a": 5.316, "c": 3.861}, "sites": [["Mn", "2e", 0, 0.5, 0.5], ["Mn", "4j", 0.2502, 0.2502, 0], ["Fe", "1b", 0, 0, 0.5], ["Ir", "1d", 0.5, 0.5, 0.5]], "relaxed_in": "r²SCAN", "starting_structure": "a calculated one from the Alexandria database"}, "ground_state": {"method": "r²SCAN", "program": "dft", "energy_above_hull_meV_per_atom": 23, "magnetic_order": "ferrimagnetic"}, "notes_on_the_results": {"notes": ["The plasma frequency is 3.13 eV in the ab plane and 3.06 along c, with a root mean square of 3.11.", "The resistivity times λ is 19.4 × 10⁻¹⁶ Ω m² in the ab plane and 20.5 along c, with a harmonic mean of 19.8.", "The mean plasma frequency is 1.85 eV for the majority spin and 2.49 eV for the minority spin, which add in squares. In these sums the two spins have 0.05 and 0.35 states per eV and atom, with root-mean-square velocities of 5.81 and 3.03 × 10⁵ m/s. With one relaxation time, the current's spin polarisation is 29%, in favour of the minority spin.", "The remaining notes are on the crystal's structure and ground state.", "In its magnetic order, a distortion strains the crystal by up to 2.6% and shifts atoms by up to 0.03 Å, which is averaged out in the structure that is given."]}, "run_times": {"this_property": ["r²SCAN single point with band energies, 6 runs (8 atoms, 784 k-points, spin-polarised): from 21 s (bands at 124 k-points) to 25 s (bands at 389 k-points) on 16 vCPUs, summing to 2.3 min.", "BoltzTraP2, band interpolation and Boltzmann transport, 3 runs (8 atoms): from 6 s (12 bands, 124 irreducible k-points) to 9 s (13 bands, 778 irreducible k-points) on 4 vCPUs (AMD EPYC), summing to 23 s.", "Together these used 38 vCPU-minutes."]}}